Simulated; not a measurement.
{"material": "amorphous Bi₅₅Pb₄₅ oxide", "nominal_atomic_percent": {"Bi": 24.18, "O": 56.04, "Pb": 19.78}, "how_its_cells_were_made": "The learned potential PET-MAD-S 1.6 cooled 6 melts of about 99 atoms (starting temperature 4100 to 4400 K) at 90 to 97 K/ps, with its pressure corrected to DFT's, to 45% of their starting temperature, and then to 300 K in a few ps. VASP, in r²SCAN+rVV10 without spin, then relaxed each glass's atoms and volume at 0 K. Springs kept the hot anions from pairing. So fast a quench leaves more disorder than a real glass has, and the composition may really crystallise or unmix.", "cell": "Number 1 of 6. One cell's values scatter about the glass's.", "atoms_in_the_cell": {"Bi": 24, "O": 56, "Pb": 20}, "structure": {"method": "A learned potential's quench, last relaxed in r²SCAN+rVV10 by our DFT code.", "cubic_cell_side_angstrom": 12.562, "positions_angstrom": {"Bi": [[7.23, 2.21, 3.91], [11.9, 12.31, 1.68], [5.67, 0.23, 0.9], [1.0, 10.64, 4.98], [0.55, 1.39, 4.62], [11.08, 2.87, 7.66], [0.63, 8.1, 11.97], [7.52, 3.82, 10.25], [8.86, 0.04, 0.25], [4.39, 11.18, 7.56], [9.97, 8.8, 1.49], [2.34, 1.03, 0.3], [5.54, 3.67, 0.83], [1.3, 5.25, 9.32], [10.81, 11.7, 6.86], [5.96, 10.44, 10.97], [10.06, 8.26, 5.4], [3.88, 6.46, 2.87], [6.85, 5.67, 4.65], [8.54, 11.41, 3.86], [9.4, 3.41, 0.88], [5.01, 3.03, 6.79], [1.77, 4.72, 5.91], [3.81, 7.11, 11.62]], "O": [[11.98, 1.19, 8.54], [5.45, 1.11, 7.42], [0.24, 6.13, 11.44], [0.59, 2.0, 0.76], [9.82, 7.54, 7.69], [4.7, 5.58, 1.14], [0.06, 5.55, 2.45], [2.34, 2.77, 5.31], [9.63, 6.55, 1.8], [4.71, 12.04, 11.54], [2.84, 4.81, 7.66], [2.22, 8.16, 10.48], [2.23, 9.91, 6.51], [6.63, 6.26, 6.65], [7.33, 4.54, 1.77], [5.78, 4.21, 11.38], [7.61, 0.54, 5.07], [5.63, 7.26, 3.83], [1.16, 3.33, 10.13], [11.73, 12.4, 3.77], [8.62, 4.85, 11.92], [7.69, 0.46, 2.01], [4.6, 11.61, 2.21], [0.91, 12.47, 6.06], [10.28, 10.82, 8.68], [4.61, 9.24, 11.99], [7.6, 5.82, 9.44], [2.08, 0.58, 3.49], [3.45, 2.76, 12.46], [9.38, 9.17, 3.45], [4.15, 10.4, 9.47], [4.92, 9.22, 6.88], [11.55, 7.01, 4.57], [0.85, 11.06, 9.01], [10.68, 3.82, 9.44], [8.82, 6.48, 4.97], [12.01, 8.72, 1.8], [3.72, 9.7, 3.98], [6.67, 10.47, 4.27], [2.34, 7.26, 0.56], [5.76, 3.94, 8.54], [6.87, 11.14, 0.32], [11.95, 9.98, 6.25], [3.08, 5.28, 10.44], [1.63, 0.55, 10.94], [6.55, 11.13, 7.63], [10.16, 11.11, 1.4], [0.2, 3.98, 7.16], [9.08, 10.91, 5.94], [6.86, 3.29, 5.75], [11.72, 8.93, 10.14], [10.46, 1.2, 1.16], [8.22, 2.17, 12.24], [4.0, 4.85, 4.2], [11.23, 4.05, 12.31], [5.2, 1.76, 3.61]], "Pb": [[5.49, 9.49, 2.56], [10.55, 5.32, 3.44], [1.58, 0.67, 8.6], [0.65, 7.52, 3.16], [2.78, 10.66, 11.18], [12.0, 2.15, 11.1], [8.77, 5.6, 7.44], [10.57, 5.63, 10.83], [0.9, 4.57, 0.59], [11.7, 11.2, 10.38], [9.55, 8.75, 9.47], [0.82, 8.96, 8.28], [3.49, 8.26, 5.61], [3.67, 3.1, 10.25], [3.28, 2.88, 3.24], [5.47, 6.16, 8.58], [7.54, 0.51, 7.35], [7.07, 9.35, 6.3], [7.66, 6.42, 0.72], [4.16, 12.12, 4.29]]}}, "density": {"method": "The volume that VASP's r²SCAN+rVV10 gave after the learned potential's quench.", "known_error": "It was 4% from the measured density (root mean square) in 45 oxide glasses and dense films.", "g_per_cm3": 8.42}, "thermal_conductivity": {"method": "Calculated by the harmonic theory of Allen and Feldman, in r²SCAN+rVV10 without spin, by our plane-wave PAW DFT code. That relaxed the cell's atoms again at its volume, to 0.003 eV/Å, and found its force constants by perturbation theory, at 500 eV and Γ. They were interpolated to 4×4×4 wavevectors, with the long-ranged forces of the Born charges. A mode's diffusivity sums its couplings to the others by the heat flux, and we gave that sum's delta function a Gaussian's standard deviation of 0.59 meV, which is four spacings of the lower half of the modes. The modes have Bose–Einstein statistics, and the structure is frozen at every temperature. Anharmonicity, the long free paths of sound waves, any electrons' heat and a film's interfaces are left out.", "known_error": "It usually reads low, and it failed its check on films. For about 55 bulk oxide glasses at room temperature, it gave a median 0.8 of the measured value, and 0.65 to 1.1 for eight in ten. About a quarter of those were measured as diffusivities, which we multiplied by our own heat capacities. For 19 oxide and nitride films the median was 0.8 too, but that range was 0.5 to 1.6, and it predicted the changes between one laboratory's films no better than assuming none. In–Zn and In–Ga–Zn oxides read 0.45 to 0.75, and no oxide of Hf or Zr could be checked. Other temperatures are nearly unchecked, and the cold values can be much lower still, as Si₃N₄'s was at 100 K.", "cautions": ["Some of these results are doubtful; see the notes after them."], "at_300_k_w_per_m_k": 0.362, "along_x_y_and_z_at_300_k_w_per_m_k": [0.367, 0.381, 0.339], "by_temperature_w_per_m_k": {"100 K": 0.22, "150 K": 0.275, "200 K": 0.315, "250 K": 0.343, "300 K": 0.362, "400 K": 0.385, "500 K": 0.397, "600 K": 0.404}, "notes_on_the_results": {"cautions": ["In this cell, some interpolated modes away from Γ are imaginary, and are left out."]}}, "dielectric_response": {"method": "Perturbation theory in r²SCAN+rVV10 by our DFT code, on a shifted 2×2×2 mesh, with the ions' part from the harmonic modes at Γ. One soft mode can dominate that part in a cell.", "known_error": "These weren't themselves checked against measurements. In 356 oxide cells both constants were a median 2% above those of a method in VASP, whose static constant erred by about 25% against measured oxides. That one was 1.6 to 1.8 times too high for five of nine films with much La or Zr, and only 0.4 to 0.6 of the four highest measured constants, those of Nb₂O₅, SrTa₂O₆, LaLuO₃ and a bismuth borate.", "electronic_dielectric_constant": 5.33, "static_dielectric_constant": 28.2, "mean_born_charges_e": {"Bi": 3.68, "O": -2.59, "Pb": 2.82}}, "run_times": ["r²SCAN+rVV10 relaxation, perturbation theory with a field and Allen–Feldman sums in our DFT code (100 atoms): 1,111 s on 16 vCPUs (AMD EPYC)."]}